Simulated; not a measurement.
{"formula": "LuAuS2", "space_group": "P6_3/mmc", "property": "band gap", "method": {"name": "HSE06, without phonons or spin–orbit coupling, but for the values that name the coupling", "program": "dft", "known_error": "In our tests on 150 semiconductors to which it gave 1 to 4 eV, HSE06 missed the measured gap by 0.3 eV on average, and was up to about 1 eV too narrow in ionic ones."}, "notes": ["The change that spin–orbit coupling makes to the gap is from HSE06 made self-consistent with it.", "In our tests on 16 gaps under 4 eV, HSE06 with the coupling was 0.2 eV narrower than measured on average, and it can be 1 eV narrower in an ionic crystal."], "caution": "The crystal's structure or ground state is in some doubt; see the notes after the results.", "values": {"band_gap_eV": 2.5, "gap_type": "indirect", "valence_top_at": "Γ", "conduction_bottom_at": "M", "least_direct_gap_eV": 2.77, "least_direct_gap_at": "Γ", "band_gap_with_spin_orbit_eV": 2.31, "least_direct_gap_with_spin_orbit_eV": 2.61}, "structure": {"cell": {"a": 3.93, "c": 14.719}, "sites": [["Lu", "2a", 0, 0, 0], ["Au", "2c", "1/3", "2/3", 0.25], ["S", "4f", "1/3", "2/3", 0.0949]], "relaxed_in": "r²SCAN+rVV10", "starting_structure": "a calculated one, made by putting other elements into a structure from the Materials Project or the Crystallography Open Database and relaxing it with the learned potential PET-OMat"}, "ground_state": {"method": "r²SCAN+rVV10", "program": "dft", "energy_above_hull_meV_per_atom": 56, "band_gap_eV": 1.77, "band_gap_with_spin_orbit_eV": 1.58, "magnetic_order": "none"}, "notes_on_the_results": {"notes": ["The remaining notes are on the crystal's structure and ground state.", "Another structure of this formula, one built by analogy in space group Pnma, lies 20 meV per atom below the crystal."]}, "run_times": {"this_property": ["HSE06 single point (8 atoms, 72 k-points): 14 s on 16 vCPUs (Intel Xeon).", "HSE06 single point with band energies (8 atoms, 50 k-points, bands at 1 k-point): 14 s on 16 vCPUs (Intel Xeon).", "HSE06+SOC single point with band energies (8 atoms, 50 k-points, bands at 1 k-point): 72 s on 16 vCPUs (AMD EPYC).", "Together these used 27 vCPU-minutes."]}}